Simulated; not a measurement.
{"formula": "Co2FeGa", "space_group": "Fm-3m", "property": "lattice thermal conductivity", "of": {"temperature_K": 300}, "method": {"name": "the phonons' Boltzmann equation with three-phonon, four-phonon and isotope scattering but none by electrons or spins, and wave-like tunnelling between branches, on forces from r²SCAN", "program": "The DFT code, phono3py 4.13 and FourPhonon 1.3, with our own scripts for the force constants", "known_error": "In our test on six metals, against the lattice's part in published calculations that have the electrons' scattering, three came within 15% and three were about 2 to 4 times too high, and four carbides and nitrides that we checked for their high values were 4 to 9 times too high."}, "notes": ["The crystal is taken as perfectly ordered, and any mixing of its elements on one kind of site, as in a solid solution, would usually lower the conductivity, and greatly if their masses differ widely.", "The conductivity is a mean over directions, for the perfect lattice as it is at 0 K, whether or not that survives to this temperature.", "The force constants were fitted to the forces in 72 randomly displaced supercells, without the long-range forces of Born charges, which need a gap.", "The forces are those of its ferromagnetic order at 0 K. Heat that the spins carry is left out, and so is their scattering of phonons.", "In r²SCAN the crystal has no gap, or one of under 0.1 eV. Heat that electrons carry, which is most of a good metal's, is left out, and so is their scattering of phonons. In our test, InAs, InSb and black phosphorus, whose calculated gaps are under 0.1 eV, came within 13% of their measured conductivities. Cu, TiC and θ-TaN came within 15% of the lattice's part in published calculations that have that scattering, but W was 4 times as high. Al was about 2 to 3.5 times as high as published even without it.", "The strongest bonds set the cubic forces' share, which says little of a loosely held atom.", "The carriers' medians are weighted by the heat that each mode carries, and that of the free path needn't be the product of the other two. These medians follow whichever modes still carry the heat, so more scattering can raise them.", "Branches are counted from the lowest at each wavevector.", "The phonons' mesh has 3,375 wavevectors, and a listed mode's share of the heat is that of all its equivalent wavevectors together. The modes nearest Γ also stand for the longer waves that the mesh misses, so their shares, and those of the lowest frequencies, depend on the mesh.", "Tunnelling between branches is in the conductivity, and is left out of the shares of the heat and of the medians. Tunnelling isn't calculated again for any figure in grains, with one isotope or without four-phonon scattering.", "The grains' walls are taken to scatter every phonon.", "The heat capacity and the diffusivity too are the vibrations' alone.", "The supercells' electrons are smeared by 0.2 eV, which weakens any anomaly that comes from the Fermi surface.", "Wavevectors q are in the reciprocal axes of the conventional cell.", "The remaining notes are on the crystal's structure and ground state.", "r²SCAN can give a metal moments that are too large, or that the real one lacks, and can choose the wrong order."], "structure": {"cell": {"a": 5.671}, "sites": [["Co", "8c", 0.25, 0.25, 0.25], ["Fe", "4a", 0, 0, 0], ["Ga", "4b", 0.5, 0.5, 0.5]], "relaxed_in": "r²SCAN", "starting_structure": "a measured one from the Crystallography Open Database"}, "values": {"conductivity_W_per_m_K": 33, "isotopically_pure_conductivity_W_per_m_K": 33, "conductivity_in_100_nm_grains_W_per_m_K": 23, "lattice_thermal_diffusivity_mm2_per_s": 9.8, "isochoric_heat_capacity_MJ_per_m3_K": 3.31, "heat_carriers": {"median_free_path_nm": 29, "median_speed_km_per_s": 2.6, "median_lifetime_ps": 11, "percent_of_heat_capacity_that_carries_half_the_heat": 8.5}, "frequency_below_which_heat_is_carried_cm-1": {"50%": 165, "90%": 242}, "percent_of_heat_by_frequency_cm-1": {"0 to 50": 11, "50 to 100": 14, "100 to 150": 22, "150 to 200": 19, "200 to 250": 27, "250 to 300": 6}, "percent_of_heat_by_branch": {"1": 21, "2": 13, "3": 19, "4": 9, "5": 10, "6": 11, "7 to 12": 17}, "modes_that_carry_the_most_heat": [{"branch": 3, "at": "q = (2/15, 0, 0)", "equivalent_wavevectors": 6, "frequency_cm-1": 43, "speed_km_per_s": 5.4, "lifetime_ps": 84, "percent_of_heat": 2.1}, {"branch": 3, "at": "q = (1/15, 1/15, 1/15)", "equivalent_wavevectors": 8, "frequency_cm-1": 45, "speed_km_per_s": 6.6, "lifetime_ps": 37, "percent_of_heat": 2.0}, {"branch": 1, "at": "q = (1/15, 1/15, 1/15)", "equivalent_wavevectors": 8, "frequency_cm-1": 21, "speed_km_per_s": 3.1, "lifetime_ps": 100, "percent_of_heat": 1.2}, {"branch": 2, "at": "q = (1/15, 1/15, 1/15)", "equivalent_wavevectors": 8, "frequency_cm-1": 21, "speed_km_per_s": 3.1, "lifetime_ps": 100, "percent_of_heat": 1.2}, {"branch": 3, "at": "q = (1/5, 1/15, 1/15)", "equivalent_wavevectors": 24, "frequency_cm-1": 79, "speed_km_per_s": 6.1, "lifetime_ps": 12, "percent_of_heat": 1.2}, {"branch": 1, "at": "q = (1/5, 1/15, 1/15)", "equivalent_wavevectors": 24, "frequency_cm-1": 43, "speed_km_per_s": 3.9, "lifetime_ps": 30, "percent_of_heat": 1.1}, {"branch": 3, "at": "q = (1/3, 1/5, 1/15)", "equivalent_wavevectors": 48, "frequency_cm-1": 139, "speed_km_per_s": 5.3, "lifetime_ps": 7.6, "percent_of_heat": 1.1}, {"branch": 5, "at": "q = (7/15, 1/3, 1/15)", "equivalent_wavevectors": 48, "frequency_cm-1": 199, "speed_km_per_s": 4.0, "lifetime_ps": 13, "percent_of_heat": 1.1}], "heat_capacity_weighted_anharmonic_linewidth_percent_of_frequency": 0.41, "cubic_forces_at_classical_thermal_displacements_percent_of_harmonic": 14, "four_phonon_percent_of_heat_carrying_phonons_scattering": 13, "tunnelling_percent_of_conductivity": 1}, "ground_state": {"method": "r²SCAN", "program": "dft", "energy_above_hull_meV_per_atom": 0, "magnetic_order": "ferromagnetic"}, "notes_on_the_results": {"notes": ["The conductivity would be 21% higher without four-phonon scattering, and 11% lower in the relaxation-time approximation.", "Our own correction for the longest sound waves, which phono3py's mesh samples poorly, gives 4% of the conductivity.", "A separate calculation of its harmonic spectrum, by frozen waves, found no imaginary mode at its own wavevectors."]}, "run_times": {"this_property": ["Drawing of randomly displaced supercells: 1 s on 4 vCPUs (Intel Xeon).", "r²SCAN single point, 76 runs (spin-polarised): from 32 s (16 atoms, 100 k-points) to 12 min (32 atoms, 120 k-points) on 16 vCPUs, summing to 2.8 h.", "phono3py and FourPhonon, phonon Boltzmann transport with three-phonon scattering and randomly sampled four-phonon processes, after a fit of force constants to given forces (4 atoms, 3,375 three-phonon q-points): 75 s on 16 vCPUs (Intel Xeon).", "Together these used 45 vCPU-hours."]}}